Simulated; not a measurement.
{"step": "SiHN(CH3)2* → N(CH3)2* + SiH*", "face": "CoSi(100)", "about": "Part of a network of reactions for the thermal atomic layer deposition of CoSi on itself. The slab was cut from the crystal at rev-vdW-DF2's lattice (a = 4.419 Å), and is 7.5 Å thick, with its lowest 50% of atoms held and Co and Si outermost. In rev-vdW-DF2 it had the lowest surface energy, by only 1 to 3%, of 29 endings of 6 low-index faces that aren't polar, each in its smallest cell, at chemical potentials midway between those of the film's equilibria with its two neighbouring solids. In rev-vdW-DF2's tests of this slab with Cl, CO and an adatom, a finer k-mesh than the energies' moved an energy of adsorption by up to 0.008 eV (0.5%), a wider cell (where the site was the same) by 0.005 eV (0.3%), and more held layers by 0.01 eV (0.7%), where the percentages are of those energies' mean size. The clean slab has no moment in rev-vdW-DF2, but r²SCAN+rVV10 has a magnetic state that is 20 meV an atom lower, which isn't used.", "method": "Plane-wave PAW DFT in our DFT code. rev-vdW-DF2 made the structures and vibrations, from starts that learned potentials proposed, and r²SCAN+rVV10, optB88-vdW and RPBE are single points on those structures. optB88-vdW is close kin to rev-vdW-DF2, so their agreement shows little, and RPBE has no dispersion, so it binds large fragments too weakly. A star marks what is adsorbed. Each fragment is alone in its cell on a clean face, where a film that grows is crowded and rough. Energies are electronic, with no zero-point energy unless they say so. The slab is Co48Si48, with its lowest 48 atoms held, in a cell of 1.17 nm² by 25 Å, with a dipole correction. Its k-mesh is 2×2 shifted for structures and 3×3 for energies, which are extrapolated from a Gaussian smearing of 0.2 eV. Each energy had a search for lower electronic states. rev-vdW-DF2's also tested for a magnet, and the other methods have spin only where it found one. Wavenumbers are with the slab held still, so by the reduced mass the stretch of a bond to one of its atoms is too low, by up to about half where that atom is much the lighter. Reactants and products are each at their lowest found, and apart, from runs that aren't among those timed here. Atoms count as bonded within 1.22 times the sum of their covalent radii plus 0.1 Å, and hollows of different stacking aren't told apart.", "search": "The learned potential PET-MAD began 18 scans and 40 guesses with the bonds half made, and refined the lowest, which it also tried at 24 other places. Another learned potential climbed from 32 copies of the lowest tops. DFT tried 3 of the lowest paths, and a lower one may exist. Moves between sites and conformers are taken to be faster than the step. One calculator jumped between all these structures, which is the likely cause of any warning on its trajectory's energy.", "known_errors": ["Against 15 barriers of small molecules on Ru, Rh, Ir and NiAl, derived from measurements (three are those of functionals that match molecular beams, one of them RPBE), the mean absolute error was 0.41 eV (46% of the mean size) in rev-vdW-DF2, 0.50 (55%) in r²SCAN+rVV10, 0.35 (39%) in optB88-vdW and 0.16 (18%) in RPBE. On average rev-vdW-DF2 put the 7 from the gas 0.56 eV (77%) too low, the 5 splittings on the surface 0.29 eV (31%) too low and the 3 recombinations 0.28 eV (22%) too high. In rev-vdW-DF2, 29 differences between them of over 0.2 eV (0.87 on average) were 58% off, and 86% had the right sign. So rev-vdW-DF2 missed our pass mark (0.2 eV and 25%, with differences under 50% off and 85% right in sign). RPBE met it. Trends between faces are barely tested. No measured case had a halogen, a precursor or a large ligand, or was on Mo or a silicide.", "A random 162 steps were searched again on PET-MAD alone, about three times as hard and from another seed. In rev-vdW-DF2 its top was over 0.1 eV lower (about 14% of a typical barrier) in 24, and that much higher in 11. Only 10 of the lower ones were converged saddles that lead to the products, and those were at most 0.5 eV lower.", "As a test of the program alone, VASP made r²SCAN+rVV10 single points on the same structures for 1099 steps of smaller fragments without spin. Its barriers differed from our DFT code's by a mean 0.004 eV (0.6% of their mean size), and by at most 0.03."], "outcome": "The top is a saddle that was converged on DFT's forces, with a negative curvature along its mode. DFT relaxations from its two sides gave the structures before and after it. Those could stop at 0.05 eV/Å, so either may be a shelf and no true minimum.", "top_above_the_reactants_eV": {"r²SCAN+rVV10": 1.03, "optB88-vdW": 0.92, "RPBE": 0.84}, "reaction_energy_eV": {"rev-vdW-DF2": 0.21, "r²SCAN+rVV10": 0.33, "optB88-vdW": 0.21, "RPBE": 0.14, "range": "0.19 eV, 85% of their mean size (0.12 eV without RPBE)", "signs": "agree"}, "rates": {"about": "By transition-state theory, at kT/h over the highest in free energy of the top and the two sides, with no tunnelling, diffusion or count of equivalent paths. Where two fragments meet, a constant is per site, and is to be multiplied by both coverages. The adsorbate's atoms vibrate harmonically on a rigid slab, with imaginary modes and those under 50 cm⁻¹ raised to that, which understates the entropy of what is loosely bound.", "°C": [200, 300, 400], "forward": {"rev-vdW-DF2_zero_point_change_to_the_top_eV": -0.05, "rev-vdW-DF2_prefactor_over_the_top_at_300_°C_per_s": "1.7e+13", "log10_rate_constant_per_s": {"rev-vdW-DF2": [3.4, 5.2, 6.4], "r²SCAN+rVV10": [2.7, 4.6, 5.9], "optB88-vdW": [3.9, 5.6, 6.8], "RPBE": [4.7, 6.3, 7.3], "range": [2.0, 1.7, 1.4], "range_without_RPBE": [1.2, 1.0, 0.9]}}, "backward": {"rev-vdW-DF2_zero_point_change_to_the_top_eV": 0.01, "rev-vdW-DF2_prefactor_over_the_top_at_300_°C_per_s": "3.9e+12", "log10_rate_constant_per_s": {"rev-vdW-DF2": [4.4, 5.8, 6.9], "r²SCAN+rVV10": [5.0, 6.3, 7.3], "optB88-vdW": [5.0, 6.3, 7.2], "RPBE": [5.0, 6.4, 7.3], "range": [0.6, 0.6, 0.4], "range_without_RPBE": [0.6, 0.5, 0.4]}}}, "in_rev-vdW-DF2": {"apart": {"SiHN(CH3)2*": "N to 1 Si; Si to 2 Co and 2 Si", "N(CH3)2*": "N to 1 Co and 1 Si", "SiH*": "Si to 2 Co and 2 Si; H to 1 Co"}, "along_the_path": {"before": {"eV_against_the_top_on_the_structures_mesh": -0.73, "parting_N5–Si10_Å": 1.96, "bonded": "N to 1 Si; Si to 2 Co and 3 Si"}, "top": {"eV_against_the_top_on_the_structures_mesh": 0.0, "parting_N5–Si10_Å": 3.19, "bonded": "N to 1 Si; Si to 2 Co and 1 Si"}, "after": {"eV_against_the_top_on_the_structures_mesh": -0.63, "parting_N5–Si10_Å": 3.64, "bonded": "N to 1 Co and 1 Si; Si to 2 Co and 2 Si"}}, "at_the_top": {"bonds_to_the_slab_Å": {"N5–Si(s)": [1.78], "Si10–Co(s)": [2.22, 2.25], "Si10–Si(s)": [2.32]}, "own_bonds_Å": {"C1–N5": 1.46, "N5–C6": 1.46, "Si10–H11": 1.5}, "bader_charge_e": -0.4, "bader_charges_e": {"C1": 0.34, "N5": -1.37, "C6": 0.33, "Si10": 0.88}, "work_function_eV": {"clean": 4.79, "with_it": 4.29}, "d_band_centre_of_the_bonded_atoms_when_clean_eV": -1.2, "largest_move_of_a_slab_atom_Å": 0.22, "wavenumbers_cm-1": "96i 83 123 132 172 218 226 270 280 299 356 414 501 581 923 1031 1063 1105 1141 1227 1378 1394 1404 1413 1431 1457 2119 2866 2881 2917 2927 2931 2997", "structure_Å": "C1 0.00 0.00 2.76; H2 1.04 0.07 3.12; H3 -0.10 -0.93 2.18; H4 -0.66 -0.06 3.64; N5 -0.34 1.16 1.94; C6 -0.31 2.40 2.71; H7 0.69 2.56 3.16; H8 -0.53 3.26 2.06; H9 -1.06 2.37 3.52; Si10 -3.09 -0.32 1.28; H11 -2.58 -0.50 2.68; Si(s) -0.64 1.26 0.18; Co(s) -2.21 -0.31 -0.79; Si(s) -3.93 -2.05 -0.01; Co(s) -4.78 0.26 -0.03"}}, "run_times": ["a search for a fragment's poses with the learned potential PET-MAD (107 atoms): 692 s on 16 vCPUs (AMD EPYC).", "a search for a step's saddles with the learned potential PET-MAD (107 atoms): 2,325 s on 16 vCPUs (AMD EPYC).", "rev-vdW-DF2 search for a saddle and its ends in our DFT code, with the learned potential PET-MAD choosing the steps, 2 runs (107 atoms): 155 to 1,212 s each on 16 vCPUs (AMD EPYC).", "rev-vdW-DF2 relaxation of a slab in our DFT code (96 atoms): 26 s on 16 vCPUs (AMD EPYC).", "rev-vdW-DF2 single point on a slab in our DFT code, with a search for lower electronic states, 3 runs (96 to 107 atoms): 18 to 736 s each on 16 vCPUs (AMD EPYC).", "r²SCAN+rVV10 single point on a slab in our DFT code, with a search for lower electronic states, 2 runs (96 to 107 atoms): 173 to 261 s each on 16 vCPUs (AMD EPYC).", "optB88-vdW single point on a slab in our DFT code, with a search for lower electronic states, 2 runs (96 to 107 atoms): 42 to 84 s each on 16 vCPUs (AMD EPYC).", "RPBE single point on a slab in our DFT code, with a search for lower electronic states, 2 runs (96 to 107 atoms): 36 to 60 s each on 16 vCPUs (AMD EPYC).", "searches for saddles and their ends with a learned potential, and not DFT (107 atoms): 37 s on one shared H100.", "rev-vdW-DF2 force constants of an adsorbate by finite differences in our DFT code, 2 runs (107 atoms): 613 to 850 s each on 16 vCPUs (AMD EPYC)."]}